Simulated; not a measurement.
{"formula": "LiNiPO4", "space_group": "Pnma", "property": "relaxed structure and ground state", "method": {"name": "optB86b-vdW", "program": "VASP 6.6.1", "in_general": "The crystal is relaxed with density functional theory in VASP, a plane-wave PAW code, using optB86b-vdW, a nonlocal van der Waals functional, with spin. DFT starts from a learned potential's guess (PET-MAD or PET-OMat) where that lies near the starting structure, and from the starting structure too where the guess goes far. A few collinear magnetic orders are tried wherever a moment survives, and the relaxation keeps the starting symmetry unless such an order lowers it. All this is at 0 K, for perfectly ordered crystals, without zero-point energy, spin–orbit coupling or a Hubbard U. VASP gives the energies, forces and stresses, and our own optimiser moves the atoms and the cell, with the stress corrected for the finite cutoff.", "caveats": ["This functional's exchange is a GGA's, which makes a magnetic insulator's gap far too narrow, or closes it. In our test rev-vdW-DF2 gave NiCl₂ 1.0 eV, where HSE06 gave 4.2."]}, "notes": ["This functional's exchange is a GGA's, which makes a magnetic insulator's gap far too narrow, or closes it. In our test rev-vdW-DF2 gave NiCl₂ 1.0 eV, where HSE06 gave 4.2."], "structure": {"cell": {"a": 10.002, "b": 5.852, "c": 4.685}, "sites": [["Li", "4a", 0, 0, 0], ["Ni", "4c", 0.2261, 0.25, 0.4865], ["P", "4c", 0.4063, 0.25, 0.92], ["O", "4c", 0.0505, 0.25, 0.7045], ["O", "4c", 0.4034, 0.25, 0.2472], ["O", "8d", 0.1664, 0.54, 0.2766]], "relaxed_in": "optB86b-vdW", "starting_structure": "a measured one from the Crystallography Open Database", "before_relaxation": {"space_group": "Pnma", "cell": {"a": 10.032, "b": 5.854, "c": 4.677}, "sites": [["Li", "4a", 0, 0, 0], ["Ni", "4c", 0.2244, 0.25, 0.4825], ["P", "4c", 0.4057, 0.25, 0.9167], ["O", "4c", 0.0508, 0.25, 0.6978], ["O", "4c", 0.3992, 0.25, 0.2427], ["O", "8d", 0.1668, 0.5439, 0.2783]]}}, "values": {"volume_Å3_per_atom": 9.79, "density_g_per_cm3": 3.89, "formation_energy_eV_per_atom": -1.972, "band_gap_eV": 1.35, "least_direct_gap_eV": 1.41, "magnetic_order": "antiferromagnetic", "net_spin_moment_μB_per_formula_unit": 0.0, "largest_atomic_spin_moment_μB": 1.54}, "measured": ["Measured at an unlisted temperature: a = 10.032 Å, b = 5.854 Å and c = 4.677 Å (Abrahams and Easson, Acta Crystallographica C, 1993; COD 2001689). The relaxed volume is 0.2% smaller. In the measured cell, the relaxed fractional coordinates put every atom within 0.05 Å of its measured place."], "notes_on_the_results": {"notes": ["Relaxed LiNiPO₄: space group Pnma, 28 atoms in the primitive cell, 9.79 Å³ per atom, 3.89 g/cm³", "Neighbours: Li has 6 O (2 at 2.08 and 4 at 2.12 Å) [LiO₆ octahedron, angles 73 to 107°]. Ni has 6 O at 2.03 to 2.12 Å [NiO₆ octahedron, angles 71 to 112°]. P has 4 O (1 at 1.53, 1 at 1.56 and 2 at 1.58 Å). O1 has 1 P at 1.56 Å, 1 Ni at 2.03 Å and 2 Li at 2.08 Å. O2 has 1 P at 1.53 Å, 1 Ni at 2.10 Å and 2 Li at 2.12 Å. O3 has 1 P at 1.58 Å, 2 Ni at 2.05 and 2.12 Å and 1 Li at 2.12 Å. The shortest Li–Li distance is 2.93 Å, Li–Ni 3.11 Å and Ni–Ni 3.78 Å.", "Formation energy: −1.972 eV per atom, from bcc Li (space group Im-3m), ferromagnetic fcc Ni (space group Fm-3m), black P (space group Cmce; measured enthalpies usually start from red P or else from white P, which lies higher) and O₂ molecules.", "Magnetism: antiferromagnetic, with no net moment. Spins are opposed in all of the Ni–Ni pairs at 3.78 Å and in none at 4.68 Å. The spins form alternating (010) layers, 2.9 Å apart. The moments within atomic spheres, whose radii are about 0.4 of each atom's shortest bond and so grow with it, are Ni ±1.54, O1 ±0.05, O2 ±0.04 μB.", "This is the lowest state found from 13 collinear starts. On the structure relaxed from parallel spins, rougher runs with fewer k-points give the states these energies in meV per Ni, by the share of Ni–Ni pairs that are opposed: this order (all at 3.78 Å, none at 4.68 Å and none at 5.47 Å), −31; half at 3.78 Å, none at 4.68 Å and none at 5.47 Å, −23; half at 3.78 Å, all at 4.68 Å and all at 5.47 Å, −23; half at 3.78 Å, none at 4.68 Å and half at 5.47 Å, −22; parallel, 0. With each relaxed and with the full k-points, this state lies 32 meV per Ni below parallel spins. The list leaves out further states, from −21 up.", "Band gap (optB86b-vdW): 1.35 eV, indirect, from Γ to the zone-boundary point k = (0, 0.5, 0.5). The least direct gap is 1.41 eV, at the zone-boundary point k = (0, 0.5, 0.5). Here k is in the reciprocal axes of the conventional cell."]}, "run_times": {"this_calculation": ["The learned potential PET-OMat, first guess at the structure, which DFT may not use (28 atoms): 10 s on 4 vCPUs (AMD EPYC).", "VASP, optB86b-vdW single point, 19 runs: from 51 s (28 atoms, 18 k-points, light settings) to 8.0 min (56 atoms, 12 k-points, spin-polarised, light settings) on 32 vCPUs, summing to 63 min.", "The learned potential PET-OMat, finite-difference Hessian to precondition DFT's relaxation, 2 runs (28 atoms): 12 to 13 s each on 4 vCPUs (AMD EPYC).", "VASP, optB86b-vdW relaxation, 2 runs (28 atoms, 16 k-points, spin-polarised, 3 steps): 5.2 to 7.1 min each on 32 vCPUs (AMD EPYC).", "VASP, optB86b-vdW single point with band energies (28 atoms, 105 k-points, bands at 102 k-points, spin-polarised): 11 min on 32 vCPUs (AMD EPYC).", "Together these used 47 vCPU-hours."]}}